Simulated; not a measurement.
{"formula": "K2Pb(OH)6", "space_group": "R-3", "property": "point defect", "of": {"defect": "Al on Pb's site"}, "method": {"name": "r²SCAN supercell at one k-point, searched from several starting structures in PBEsol, corrected for its size, and set against HSE06's band edges", "program": "VASP 6.6.1, with our DFT code for the band edges and the permittivity, and pydefect 0.10.1 for the correction", "known_error": "Twenty-four acceptors' levels were 0.26 eV from measured ones on average, and mostly too deep; formation energies were 0.5 eV off for Schottky and Frenkel pairs, nearly all in halides, and a like calculation of neutral oxygen vacancies was 0.8 eV off."}, "notes": ["Charges from +3 to −1 were calculated, in a supercell of 105 atoms whose images lie 11.0 Å apart. There, at one mean-value k-point, away from Γ, VASP relaxed 20 defect structures with PBEsol, and then, with r²SCAN, the best at each charge that the defect held. A relaxation stops, often at its first step in the second functional, once it is predicted to gain under 4 meV more in the first or 8 meV in the second, and that gain is counted. One that runs out of steps may have up to 50 meV left. The size correction (after Kumagai and Oba) uses a static permittivity of 7.0 to 7.9 by axis.", "This Al has no valence electron left to give once the defect's charge is −1, so at +1 the further holes are on the host's atoms. Only the nearest neighbours are listed, so longer bonds may be left out.", "The remaining notes are on the crystal's structure and ground state.", "The gap in r²SCAN is typically 20 to 30% too narrow, by our tests."], "caution": "Some of these results are doubtful; see the notes after them.", "values": {"stable_charges": null, "transition_levels": null, "formation_energy_with_fermi_level_at_valence_band_top_eV": null, "formation_energy_with_fermi_level_in_mid_gap_eV": null}, "structure": {"cell": {"a": 6.641, "c": 12.839}, "sites": [["K", "6c", 0, 0, 0.2875], ["Pb", "3a", 0, 0, 0], ["O", "18f", 0.0293, 0.4472, 0.762], ["H", "18f", 0.0018, 0.449, 0.1953]], "relaxed_in": "r²SCAN", "starting_structure": "a calculated one from the Materials Project"}, "ground_state": {"method": "r²SCAN", "program": "our DFT code", "energy_above_hull_meV_per_atom": 0, "magnetic_order": "none"}, "notes_on_the_results": {"notes": ["The band edges are HSE06's, by our DFT code, 3.8 eV apart. Aligned by the mean electrostatic potential, HSE06's valence-band top lies 0.69 eV below r²SCAN's, and its conduction-band bottom 0.31 eV above r²SCAN's, whose gap is 2.79 eV with the supercell's settings. These values leave out spin–orbit coupling, which hardly changes the ground state's gap. Unless it is said below, a deep level stays put while those edges move, so its depth changes by that edge's shift.", "The defect's levels aren't settled, since at a charge of +3 and +2 a run didn't finish or didn't settle.", "The study goes on without counting those runs of the defect, so none of the numbers below is settled. That leaves no calculated state at a charge of +2, though one there may be stable. It may lie far lower, so any formation energy below may be far too high, and any charge beyond those that were calculated is a guess. As the Fermi level rises through the gap, the defect's charge goes from +1 to 0, then −1. (+1/0) isn't settled: it comes out 1.25 eV above the valence-band top and 2.55 eV below the conduction-band bottom, but would move towards the trapped hole's level by as much as that one is too deep. The crossing (+1/−1) doesn't depend on that, and lies 1.80 eV above the valence-band top. (0/−1) lies 2.34 eV above the valence-band top and 1.45 eV below the conduction-band bottom: its hole traps itself on a pair of O that were 2.77 Å apart. That comes from the closed shell's own orbital, counted from the band edge, which avoids the self-interaction that spreads such a carrier. This level moves with that edge, so HSE06's shift is no part of its depth. A missing state could only deepen the acceptor level.", "At a charge of −1, it has 6 O at 1.94 Å and 6 H at 2.43 Å, where Pb had 6 O at 2.18 Å and 6 H at 2.64 Å. At a charge of +1, it has 5 O at 1.81 to 1.90 Å and 6 H at 2.37 to 2.64 Å, where Pb had 6 O at 2.18 Å and 6 H at 2.64 Å (of which 1 O is now 3.40 Å away), and lies 0.3 Å off the site, and one O atom has moved 1.5 Å off its site, and two O have formed a bond of 1.46 Å. At a charge of 0 the defect has the trapped hole. It is shared by two O, which close from 2.77 to 2.34 Å and hold 46% of its orbital each.", "Formation energy, not settled: 1.17 eV with the Fermi level in mid-gap (−0.07 eV at the valence-band top and −0.28 eV at the conduction-band bottom), with chemical potentials, counted from the elements at 0 K, of −7.10 eV for Al and −1.62 eV for Pb, in equilibrium with solid KOH·H₂O from the Materials Project, solid PbO from the Materials Project and solid K₂Al₂O(OH)₆ from OQMD. By these energies the crystal can't form from H₂ and O₂ at 1000 K and 1 bar (−0.71 eV for H and −1.10 eV for O), so the growth that needs the least of those gases is taken, whether or not it is the best. Where the energy is below zero, the defect would form until it had moved the Fermi level.", "At a charge of 0 the defect can capture an electron from the conduction-band bottom, which frees 1.45 eV. Its luminescence isn't settled, since its levels aren't, so these numbers are only for information. The atoms then move, by 2.9 amu^½ Å in mass-weighted distance, and give 1.42 eV to phonons, so the emission peaks at 0.02 eV. Of that relaxation, 0.37 eV is the correction for the cell's size, mostly for the ions' polarisation beyond it. The motion and its forces are only those within the cell. By the forces that set off that motion, the phonons' mean energy is 92 meV, and so the Huang–Rhys factor is 16. That makes the band 0.85 eV wide at half its height in the cold, and 0.88 eV at 300 K. The two states' parabolas cross 0.00 eV up, which is the classical barrier to capture without light. Any error in HSE06's gap passes into these energies.", "At a charge of +3, +2 and +1 at least one starting structure didn't settle, or rearranged the whole cell, and is left out."]}, "run_times": {"this_property": ["Our DFT code, r²SCAN single point (15 atoms, 4×4×4 k-mesh): 5 s on 4 vCPUs (Intel Xeon).", "Our DFT code, HSE06 single point (15 atoms, 4×4×4 k-mesh): 23 s on 16 vCPUs (Intel Xeon).", "Our DFT code, r²SCAN single point with band energies (15 atoms, 5×5×5 k-mesh, bands at 4 k-points): 9 s on 4 vCPUs (Intel Xeon).", "Our DFT code, r²SCAN DFPT Γ-point phonons, permittivity and Born charges with their ground state (15 atoms, 80 k-points, further k-points of its own for the field's response): 22 s on 16 vCPUs (AMD EPYC).", "pydefect, finite-size charge corrections, 25 runs: 2 to 5 s each on 4 vCPUs, summing to 66 s.", "Its runs, timed or not, include those on the perfect crystal, and any on an element, but not those behind its hull of competing phases."]}}